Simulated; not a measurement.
{"formula": "Nd3Co4Sn13", "space_group": "Pm-3n", "property": "orbital make-up of the electronic states", "method": {"name": "r²SCAN, with Löwdin's projections of the states", "program": "our DFT code", "known_error": "In our tests on 61 crystals, our DFT code and VASP agreed within 0.05 eV on a centre and 1 point on a share nine times in ten, but another choice of orbitals often changes a share by 10 to 60% of itself, and typically moves a centre by 0.1 eV, or by 0.3 for an early metal's d and 0.7 for a metal's p."}, "notes": ["Our DFT code projects the states on free atoms' orbitals, made orthogonal by Löwdin's method, and our own script averages over energy, so counts and shares are approximate.", "A shell's centre is the mean energy of the middle 80% of its filled states, over all its element's atoms, and its marks are the means around their 10% and 90% points. Its count includes its share of the bonds, so a formally empty shell has one too.", "Energies are from the Fermi level, and states are counted down to −12 eV, or −17 for Nd 5d, Sn 5s and Sn 5p. A shell may have gaps between its marks, so its centre is a mean and needn't be a level. Weight in a distant band can pull a mark far out, and the centre too.", "Densities of states are of both spins, and are converged to about 5%, except beside narrow peaks and in dips. Those at the Fermi level are averaged over about 0.1 eV, so beside a steep edge they take in its tail.", "The rest of the states lies in shells that aren't named, such as most elements' outer s, or in no orbital, as between the atoms. Most metals' empty p shells aren't projected on, so their neighbours' counts and shares take in part of that weight.", "The d shell of Nd is wide enough to take in part of the neighbours' states, so its weight in the filled states and at the Fermi level can be too high.", "These states are calculated without spin–orbit coupling, which would split Sn 5p.", "The remaining notes are on the crystal's structure and ground state.", "Nd is calculated as trivalent, with its 4f electrons held in the core, so their moment and levels are left out. Its PAW file is pslibrary's, regenerated with an added f projector that was set by agreement with VASP.", "r²SCAN puts the magnetic metals Cr, Fe and Co too low in energy beside many of their compounds, so one that has been made can seem unstable, most of all where that element is among its competing phases. r²SCAN puts grey tin, the reference for Sn, about 0.1 eV per atom too far below white tin, the metal (against the real difference in Mehl et al., arXiv:2010.07168). So a metal's formation energy can be about 0.1 eV too high for each Sn atom, as our fit to measured intermetallics also finds, with a wide scatter. That changes its energy above the hull only where elemental Sn is a competing phase.", "The ground state's values with spin–orbit coupling are our DFT code's without it, plus the changes that VASP finds in r²SCAN, since our DFT code can't add it with our PAW files that hold 4f electrons in the core."], "structure": {"cell": {"a": 9.577}, "sites": [["Nd", "6c", 0.25, 0, 0.5], ["Co", "8e", 0.25, 0.25, 0.25], ["Sn", "2a", 0, 0, 0], ["Sn", "24k", 0, 0.1579, 0.3022]], "relaxed_in": "r²SCAN", "starting_structure": "a calculated one from the Materials Project"}, "values": {"filled_shells": {"Nd 5d": {"electrons_per_atom": 2.4, "centre_eV": -2.83, "lower_mark_eV": -7.6, "upper_mark_eV": -0.6}, "Co 3d": {"electrons_per_atom": 8.1, "centre_eV": -1.64, "lower_mark_eV": -2.9, "upper_mark_eV": -0.8}, "Sn 5s": {"electrons_per_atom": 1.5, "centre_eV": -7.28, "lower_mark_eV": -10.1, "upper_mark_eV": -2.7}, "Sn 5p": {"electrons_per_atom": 2.6, "centre_eV": -3.27, "lower_mark_eV": -8.0, "upper_mark_eV": -0.8}}, "states_at_the_fermi_level_per_eV_per_atom": 0.36, "mean_states_per_eV_per_atom_in_ranges_from_the_fermi_level": {"−1.5 to 0 eV": 0.82, "−0.3 to 0 eV": 0.48, "0 to 0.3 eV": 0.33, "0 to 1.5 eV": 0.52}, "shares_at_the_fermi_level_percent": {"Sn 5p": 43, "Co 3d": 26, "Nd 5d": 17, "Sn 5s": 8, "the rest": 6}, "states_at_the_fermi_level_per_eV_per_atom_of_its_element": {"Nd 5d": 0.4, "Co 3d": 0.47, "Sn 5s": 0.041, "Sn 5p": 0.24}}, "ground_state": {"method": "r²SCAN", "program": "our DFT code", "energy_above_hull_meV_per_atom": 38, "magnetic_order_without_4f_moments": "none"}, "notes_on_the_results": {"notes": ["Within 1.5 eV of the Fermi level the density of states, per eV and atom and averaged over about 0.1 eV, is highest (1.45) at −1.35 eV. It stays above half of that from −2.28 to −0.83 eV, which reaches beyond those 1.5 eV. Within 1.5 eV of the Fermi level it is lowest (0.22) at +0.15 eV."]}, "run_times": {"this_property": ["Our DFT code, r²SCAN single point with density of states (40 atoms, 4×4×4 k-mesh, 7×7×7 k-mesh for the density of states): 1.9 min on 16 vCPUs (Intel Xeon)."]}}